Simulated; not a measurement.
{"formula": "Ce4Y11S22", "space_group": "C2/m", "property": "magnetic ground state among collinear orders", "method": {"name": "r²SCAN", "program": "dft", "known_error": "On compounds of Ce, Yb and the actinides in our tests, it told rightly whether a magnet has a net moment or is an antiferromagnet in 29 of 41, and gave moments to 30 of 43 that have no magnetic order. Its competing phases and elements may have used any of our builds. Put on one zero, their energies agreed within 0.13 meV per atom in nine of ten, but about one magnetic run in fifty ended in another state."}, "notes": ["The moments are spins alone, and a site's is that within a sphere whose radius is about 0.4 of its atom's shortest bond.", "A label such as Ce1 counts that element's sites, in the structure's order.", "r²SCAN leaves the 4f electron of trivalent Ce at the Fermi level, which can make an insulator a metal. A partly filled 4f shell has several states in r²SCAN, and a calculation can end in one that is up to 0.1 eV per atom above the lowest.", "r²SCAN can give a metal moments that are too large, or that the real one lacks, and can choose the wrong order.", "The moment on Ce is the spin alone, without the orbital moment, which opposes the spin and is usually larger."], "caution": "Some of these results are doubtful; see the notes after them.", "values": {"magnetic_order": "antiferromagnetic", "kind_of_order_is_decided_in_this_method": false, "net_moment_μB_per_formula_unit": 0.0, "site_moments_μB": {"Ce1": [1.01, -1.01], "Ce2": [1.02, -1.02]}, "list_of_orders_from_another_structure_or_filling": [{"order": "spins opposed in all of the Ce1–Ce1 pairs at 3.97 Å, half of the Ce1–Ce2 pairs at 4.71 Å and all of the Ce1–Ce1 pairs at 8.25 Å", "energy_meV_per_magnetic_atom": -107}, {"order": "spins opposed in all of the Ce1–Ce1 pairs at 3.97 Å, half of the Ce1–Ce2 pairs at 4.71 Å and none of the Ce1–Ce1 pairs at 8.25 Å", "energy_meV_per_magnetic_atom": -107}, {"order": "spins opposed in none of the Ce1–Ce1 pairs at 3.97 Å, all of the Ce1–Ce2 pairs at 4.71 Å and none of the Ce1–Ce1 pairs at 8.25 Å", "energy_meV_per_magnetic_atom": -59}, {"order": "the ground state's order (spins opposed in none of the Ce1–Ce1 pairs at 3.97 Å, none of the Ce1–Ce2 pairs at 4.71 Å and all of the Ce1–Ce1 pairs at 8.25 Å)", "energy_meV_per_magnetic_atom": -19.4}, {"order": "parallel spins", "energy_meV_per_magnetic_atom": 0}]}, "structure": {"cell": {"a": 39.374, "b": 3.978, "c": 11.402, "beta": 91.72}, "sites": [["Ce", "4i", 0.1049, 0, 0.0101], ["Ce", "4i", 0.3676, 0, 0.3488], ["Y", "2a", 0, 0, 0], ["Y", "4i", 0.0703, 0, 0.3586], ["Y", "4i", 0.2023, 0, 0.9413], ["Y", "4i", 0.2645, 0, 0.3527], ["Y", "4i", 0.3418, 0, 0.6994], ["Y", "4i", 0.4616, 0, 0.2709], ["S", "4i", 0.0078, 0, 0.241], ["S", "4i", 0.0879, 0, 0.7526], ["S", "4i", 0.1355, 0, 0.452], ["S", "4i", 0.1684, 0, 0.1493], ["S", "4i", 0.1884, 0, 0.6905], ["S", "4i", 0.2552, 0, 0.1196], ["S", "4i", 0.2796, 0, 0.5916], ["S", "4i", 0.3507, 0, 0.0929], ["S", "4i", 0.4068, 0, 0.7897], ["S", "4i", 0.4425, 0, 0.4925], ["S", "4i", 0.4531, 0, 0.0311]], "relaxed_in": "r²SCAN", "starting_structure": "a calculated one from the Materials Project"}, "ground_state": {"method": "r²SCAN", "program": "dft", "energy_above_hull_meV_per_atom": 0}, "notes_on_the_results": {"notes": ["By their coarse meshes of k-points, the list's energies can be several meV off.", "The magnetic order is undecided, since the lowest states are too close to rank with confidence. One of them has a net moment of 2.2 μB per formula unit, and the values are for another. Spins are parallel out to 7.96 Å, and opposed in all of the Ce1–Ce1 pairs at 8.26 Å and in all at 9.17 Å. The spins form (100) layers 1.1 to 9.3 Å apart, two up and two down.", "This is the lowest state found from 21 collinear starts. The list's distances and energies, per Ce, are from rougher runs with fewer k-points, on the structure to which parallel spins first relaxed. With the two compared states relaxed and with the full k-points, this state lies 1.0 meV per Ce below parallel spins. The order that is lowest in the list ends 2.6 meV per Ce above this one. The list leaves out further states, from −54 up.", "Parallel spins gain 108 meV per Ce by a distortion that changes the crystal's symmetry, to which an opposed order led, and the comparison allows for that. Much of that gain may come from another filling of the f orbitals, and not from the atoms' moves.", "The list is from before parallel spins gained 108 meV per Ce, so its differences hold much of that gain, and aren't couplings of the spins.", "The ground state's Fermi level lies about 0.8 eV above a gap of about 0.9 eV, with 5 electrons between them for every 37 atoms."]}}